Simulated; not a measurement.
{"formula": "KAm2NbO6", "space_group": "C2/m", "property": "band gap", "method": {"name": "HSE06, without phonons or spin–orbit coupling", "program": "our DFT code", "known_error": "We have no test on such magnets, and in our tests on four magnetic dioxides of actinides HSE06 missed the measured gap by 0.3 eV on average."}, "notes": ["Whether the gap is direct is judged in the zone of the magnetic cell, which is twice as large as the crystal's primitive cell and folds its bands.", "With americium this gap may depend on the code: in our one test, of its diiodide, VASP's was 0.4 eV narrower than our DFT code's.", "HSE06 with spin–orbit coupling isn't set up here for magnets.", "Spin–orbit coupling, which is left out, splits a partly filled f shell, and may change this gap markedly.", "The remaining notes are on the crystal's structure and ground state.", "Nearly all the compounds of Am from which the hull is built are copies of like elements' compounds, so a missing competing phase is likelier than usual.", "A partly filled 5f shell has several states in r²SCAN, and a calculation can end in one that is up to 0.1 eV per atom above the lowest, with another gap and another ranking of the magnetic orders. In our tests against measurement, r²SCAN bound trivalent americium too weakly, by about 0.8 eV for each Am atom, and tetravalent by 0.4. So it can make americium divalent where it really isn't.", "The ground state's moments on americium are the spins alone, without the orbital moments that spin–orbit coupling brings. In trivalent americium, the usual kind, the orbital moment cancels the spin, so americium may really have no moment.", "r²SCAN puts the filled 5f levels of americium too high and the empty ones too low, so the real gap may be much wider than r²SCAN's, as it was by 1.5 to 2 eV in our tests of three dioxides.", "The ground state's band edges weren't searched for again with spin–orbit coupling, so its gap with that may be too wide. The ground state's two gaps alone don't show whether spin–orbit coupling has inverted the bands.", "r²SCAN can choose the wrong magnetic order, or give one to a crystal that really has none."], "structure": {"cell": {"a": 12.511, "b": 5.665, "c": 8.746, "beta": 105.95}, "sites": [["K", "4i", 0.1157, 0, 0.4798], ["Am", "4i", 0.1302, 0, 0.93], ["Am", "4i", 0.4112, 0, 0.796], ["Nb", "4i", 0.3412, 0, 0.2947], ["O", "4g", 0, 0.2494, 0], ["O", "4i", 0.3259, 0, 0.4973], ["O", "8j", 0.0469, 0.2666, 0.7106], ["O", "8j", 0.2354, 0.2361, 0.166]], "relaxed_in": "r²SCAN", "starting_structure": "a guess, made by putting other elements into another crystal's structure, with its cell estimated from like compounds, by learned potentials and a fit to DFT's volumes"}, "values": {"band_gap_eV": 2.95, "gap_type": "indirect", "least_direct_gap_eV": 3.01, "band_gap_with_spin_orbit_eV": null}, "ground_state": {"method": "r²SCAN", "program": "our DFT code", "energy_above_hull_meV_per_atom": 0, "band_gap_eV": 0.53, "band_gap_with_spin_orbit_eV": 0.25, "magnetic_order": "antiferromagnetic"}, "run_times": {"this_property": ["Our DFT code, HSE06 single point with band energies, 2 runs (40 atoms, 15 k-points, bands at 6 k-points, spin-polarised): 12 to 14 min each on 32 vCPUs (Intel Xeon).", "Our DFT code, PBEsol+U single point, 2 runs (40 atoms, 9 k-points, spin-polarised): 35 s to 1.8 min each on 4 vCPUs (Intel Xeon).", "Our DFT code, PBEsol+U search for the lowest filling of the orbitals (40 atoms, 9 k-points, spin-polarised, light settings): 7.0 min on 4 vCPUs (Intel Xeon).", "Together these used 15 vCPU-hours."]}}